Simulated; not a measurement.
{"property": "core-level binding energies and their shifts (XPS)", "surface": "bare monoclinic ZrO₂(-111)", "species": "CF2 (difluorocarbene), after a reaction on the surface. It is split into CF (bonded to the surface's O and Zr) and F (bonded to the surface's Zr). Within the adsorbate 1 C–F bond opened. Within the slab 1 Zr–O bond opened.", "structure_from": "r²SCAN+rVV10 in our DFT code relaxed it, after a search with a learned potential. That search was for the whole adsorbate and met this product on the way, so other products may lie lower, and the barrier to it wasn't calculated. In that functional it lies at -3.34 eV from the clean slab and the free adsorbate.", "series": ["Core levels of the products of the adsorption of CFx on bare monoclinic ZrO₂(-111), changing the number of F", "Core levels of the products of the adsorption of CF2 on bare oxides, changing the oxide", "Core levels of the products of the adsorption of CF2 on monoclinic ZrO₂(-111), changing how the surface is ended"], "slab": "The slab was cut from the bulk crystal, with 3 trilayers, of which the lowest is held. Its back is bare and relaxed. Here its cell has 72 O, 36 Zr, C and 2 F in all, on 1.33 nm², which makes 0.75 of the added species per nm².", "definition": "A binding energy is the energy that takes one electron out of that atom's core shell, with the other electrons relaxed and the nuclei held, as in the main line of an X-ray photoelectron spectrum (XPS). It counts from the clean face's vacuum level, with the substrate's own lines held where they are on the clean face, as spectra are aligned in practice. A measured spectrum counts from the sample's Fermi level, and so lies several eV lower, so it's the distances between the lines here, the substrate's included, that compare with one. A shift is this line less the other, so that a positive one is a higher binding energy. Its initial-state part is the change in the depth of the shell's Kohn–Sham level without a hole, and its final-state part is the rest, which is negative where the hole is better screened. Satellites, multiplets and vibrations are left out.", "method": "Plane-wave PAW DFT in VASP 6.6.1, in r²SCAN, HSE06 and PBEsol, all on that one structure, with a cutoff of 450 eV, real-space projectors, Gaussian smearing of 0.05 eV, the Γ point, and the Coulomb kernel cut off across the vacuum. The PAW files are O, Zr_sv, C and F. Each energy is the difference of two self-consistent total energies, with and without the hole (ΔSCF). The hole is spherical and has no spin, and the rest of the core is frozen. The runs have no spin. The electron leaves the slab. Our own classical correction turns the thin slab, with a hole in every cell, into a thick solid with one hole. It treats the hole as a charge in a layered dielectric (after Komsa and Pasquarello, Phys. Rev. Lett. 110, 095505, 2013), whose permittivity is the slab's own answer to a field in r²SCAN. With a hole the bands' fillings are held, with few or no empty bands, so VASP's warnings of too few bands and of their order are expected. The energy is minimised until a step gains under 3 meV, or for at most 16 steps (twice, if those still gain over 30), in PBEsol from the ground state's orbitals, and then in each other functional from the last one's. That aims at the state which grows out of the ground state, though where the hole pulls an empty level down, electrons can drift into it. Charges are Bader's, from critic2, and count the hole's own. They're only a rough guide to a shift, since a hole makes its atom's basin swell, and the border between two atoms of one element moves easily. So a species' gain of Bader electrons overstates what the hole draws from the slab, most of all where its atom is bonded to the surface. A bond here is a distance within about 0.4 Å of the sum of two covalent radii.", "scale": "The calculation gives only differences, so each functional is made to match one measured line of each element, which no shift depends on: F 1s at 694.31 eV in HF gas (as given by Beach, 1985); C 1s at 290.84 eV in CH4 gas (as given by Wang and Chong, 2025); Zr 3d5/2 at 178.8 eV from the Fermi level in zirconium (as given by the X-Ray Data Booklet), with HSE06 made to match r²SCAN on ZrCl4 gas instead; O 1s at 539.9 eV in H2O gas (as given by Ozaki et al., 2016). ", "known_errors": "Our lab check was on OH, water and small molecules on oxides, half of them on TiO₂. r²SCAN missed 14 measured shifts between two lines of one element in one sample by 0.30 eV on average, or 11% of their mean size (HSE06 by 0.31 eV and PBEsol by 0.29 eV), and by 1.1 at most, and had the right sign in 14 of the 14 of 0.2 eV or more. It missed 4 distances between lines of unlike elements by 0.34 eV on average, or 0.16% (HSE06 by 0.26 eV and PBEsol by 0.53 eV), and by 0.5 at most. That met our own marks. It had no case like this one, with such a species on this sort of substrate, so these values' errors may be larger. A transition metal's own line in a compound is less sure: r²SCAN missed 6 measured shifts of Ti, Cr, Fe and Co between gases by 0.45 eV on average, or 18% (HSE06 by 0.30 eV). The scale of Zr is set in a metallic crystal, and carries over to other materials less well. On such scales r²SCAN's binding energies of gases were off from measurements by -0.1 to +0.1 eV for Sn, -1.2 to -0.3 eV for Ti, -1.1 to -0.3 eV for Cr, +0.3 to +0.4 eV for Fe and +0.2 to +0.9 eV for Co (at most 0.3%), and no other element was tested. A distance between such a line and another element's has that error too, and shifts between like compounds should be surer. On the molecules by which we chose the PAW files, r²SCAN's shifts differed on average from those of all-electron PySCF, whose whole core relaxes, by 0.03 eV for F (3%; 8 molecules; 0.01 eV in the final-state part alone), 0.05 eV for C (1%; 10 molecules; 0.03 eV in the final-state part alone), 0.05 eV for Zr (2%; 4 molecules; 0.05 eV in the final-state part alone) and 0.03 eV for O (2%; 8 molecules; 0.05 eV in the final-state part alone). In tests on a few insulators and semiconductors, a line moved by 0.03 eV on average and 0.16 at most with the holes twice as far apart, at the same coverage (21 holes, in PBEsol); by 0.03 eV on average and 0.10 at most with a thicker slab (9 holes, in PBEsol); by 0.01 eV on average and 0.08 at most with a finer k-mesh (15 holes, in PBEsol); by 0.03 eV on average and 0.13 at most with a cutoff of 600 eV and exact projectors (9 holes, in r²SCAN). Between our thin slabs of one compound, the distance of the substrate's own lines from each other varies by up to about 0.4 eV (0.7 in SrTiO₃). No shift of a surface species from a free molecule was checked against measurements, and such a one also has the error of the face's vacuum level. The lines are for this coverage, and include the field of the species in the other cells. In three PBEsol tests outside metals, a quarter of the coverage moved a line by 0.14 to 0.37 eV, or 14 to 27% of the species' change to the vacuum level. A line also depends on its structure: bonds 0.02 Å shorter moved one molecule's Hf 4f by 0.22 eV.", "substrate": {"about": "Its own lines are of a hole on one atom near the clean slab's middle, which is only 4 Å under its outermost atoms, moved by their initial-state shifts to the mean of that element's atoms there.", "binding_energy_eV": {"Zr 3d5/2": {"r²SCAN": 186.73, "HSE06": 186.76, "PBEsol": 186.43}, "O 1s": {"r²SCAN": 535.15, "HSE06": 535.18, "PBEsol": 535.34}}, "standard_deviation_of_those_atoms'_levels_in_r²SCAN_eV": {"Zr": 0.09, "O": 0.29}, "electronic_permittivity_in_the_slab's_middle_in_r²SCAN": 4.9, "change_of_the_vacuum_level_from_the_clean_face's_in_r²SCAN_eV": 0.35}, "lines": [{"line": "F 1s", "atom": "F1", "which_is": "F, bonded to 3 Zr of the surface", "atoms_like_it_with_itself": 1, "bond_lengths_ang": {"surface Zr": [2.07, 2.7, 2.72]}, "height_over_the_clean_face's_outermost_heavy_atom_ang": 0.2, "binding_energy_eV": {"r²SCAN": 688.98, "HSE06": 688.91, "PBEsol": 689.02}, "shifts": [{"from": "free CF2's F bonded to C", "eV": {"r²SCAN": -6.51, "HSE06": -6.56, "PBEsol": -6.51}, "initial-state_part_in_r²SCAN_eV": -3.77, "final-state_part_in_r²SCAN_eV": -2.74}], "in_r²SCAN": {"bader_charge_without_and_with_the_hole_e": [-0.78, -0.02], "species'_gain_of_bader_electrons_with_the_hole": 0.22, "correction_for_the_hole's_images_already_included_eV": 2.25}}, {"line": "C 1s", "atom": "C2", "which_is": "C in CF, bonded to F, and to O and Zr of the surface", "atoms_like_it_with_itself": 1, "bond_lengths_ang": {"F": [1.34], "surface O": [1.23], "surface Zr": [2.33]}, "height_over_the_clean_face's_outermost_heavy_atom_ang": 0.9, "doubt": "Its energy was slow to settle, probably as electrons drifted into a level that the hole pulls down. So every functional's value may include some or all of that transfer, and a measured line may be split, or lie higher. ", "binding_energy_eV": {"r²SCAN": 293.38, "HSE06": 293.82, "PBEsol": 293.31}, "shifts": [{"from": "free CF2's C bonded to 2 F", "eV": {"r²SCAN": -4.82, "HSE06": -4.74, "PBEsol": -4.81}, "initial-state_part_in_r²SCAN_eV": -1.57, "final-state_part_in_r²SCAN_eV": -3.25}], "in_r²SCAN": {"bader_charge_without_and_with_the_hole_e": [1.23, 0.63], "species'_gain_of_bader_electrons_with_the_hole": 1.17, "correction_for_the_hole's_images_already_included_eV": 2.33}}, {"line": "F 1s", "atom": "F3", "which_is": "F in CF, bonded to C", "atoms_like_it_with_itself": 1, "bond_lengths_ang": {"C": [1.34]}, "height_over_the_clean_face's_outermost_heavy_atom_ang": 2.2, "binding_energy_eV": {"r²SCAN": 691.98, "HSE06": 692.02, "PBEsol": 692.0}, "shifts": [{"from": "free CF2's F bonded to C", "eV": {"r²SCAN": -3.51, "HSE06": -3.44, "PBEsol": -3.53}, "initial-state_part_in_r²SCAN_eV": -1.41, "final-state_part_in_r²SCAN_eV": -2.1}], "in_r²SCAN": {"bader_charge_without_and_with_the_hole_e": [-0.66, 0.05], "species'_gain_of_bader_electrons_with_the_hole": 0.36, "correction_for_the_hole's_images_already_included_eV": 2.57}}, {"line": "Zr 3d5/2", "atom": "Zr4", "which_is": "surface Zr bonded to 7 O, and to F of the species", "atoms_like_it_with_itself": 1, "bond_lengths_ang": {"O": "1.97 to 2.37", "species F": [2.7]}, "height_over_the_clean_face's_outermost_heavy_atom_ang": -1.4, "binding_energy_eV": {"r²SCAN": 186.51, "HSE06": 186.52, "PBEsol": 186.22}, "shifts": [{"from": "the substrate's own line", "eV": {"r²SCAN": -0.22, "HSE06": -0.24, "PBEsol": -0.2}, "initial-state_part_in_r²SCAN_eV": -0.33, "final-state_part_in_r²SCAN_eV": 0.11}], "in_r²SCAN": {"bader_charge_without_and_with_the_hole_e": [2.64, 2.69], "correction_for_the_hole's_images_already_included_eV": 2.11}}, {"line": "O 1s", "atom": "O5", "which_is": "surface O bonded to Zr, and to C of the species", "atoms_like_it_with_itself": 1, "bond_lengths_ang": {"Zr": [2.29], "species C": [1.23]}, "height_over_the_clean_face's_outermost_heavy_atom_ang": 0.5, "binding_energy_eV": {"r²SCAN": 537.76, "HSE06": 537.82, "PBEsol": 537.8}, "shifts": [{"from": "the substrate's own line", "eV": {"r²SCAN": 2.61, "HSE06": 2.64, "PBEsol": 2.46}, "initial-state_part_in_r²SCAN_eV": 1.41, "final-state_part_in_r²SCAN_eV": 1.2}], "in_r²SCAN": {"bader_charge_without_and_with_the_hole_e": [-1.26, -0.74], "correction_for_the_hole's_images_already_included_eV": 2.37}}, {"line": "Zr 3d5/2", "atom": "Zr6", "which_is": "surface Zr bonded to 6 O, and to F of the species", "atoms_like_it_with_itself": 2, "bond_lengths_ang": {"O": [2.0, 2.04, 2.21, 2.22, 2.23, 2.23], "species F": [2.72]}, "height_over_the_clean_face's_outermost_heavy_atom_ang": -0.8, "binding_energy_eV": {"r²SCAN": 186.73, "HSE06": 186.76, "PBEsol": 186.44}, "shifts": [{"from": "the substrate's own line", "eV": {"r²SCAN": 0.0, "HSE06": 0.0, "PBEsol": 0.01}, "initial-state_part_in_r²SCAN_eV": -0.12, "final-state_part_in_r²SCAN_eV": 0.12}], "in_r²SCAN": {"bader_charge_without_and_with_the_hole_e": [2.66, 2.71], "range_of_the_like_atoms'_initial-state_shifts_from_this_one_eV": [0.0, 0.12], "correction_for_the_hole's_images_already_included_eV": 2.12}}, {"line": "Zr 3d5/2", "atom": "Zr7", "which_is": "surface Zr bonded to 5 O, and to C of the species", "atoms_like_it_with_itself": 1, "bond_lengths_ang": {"O": [2.01, 2.1, 2.12, 2.13, 2.28], "species C": [2.33]}, "height_over_the_clean_face's_outermost_heavy_atom_ang": -1.0, "binding_energy_eV": {"r²SCAN": 186.67, "HSE06": 186.73, "PBEsol": 186.35}, "shifts": [{"from": "the substrate's own line", "eV": {"r²SCAN": -0.06, "HSE06": -0.03, "PBEsol": -0.08}, "initial-state_part_in_r²SCAN_eV": -0.11, "final-state_part_in_r²SCAN_eV": 0.05}], "in_r²SCAN": {"bader_charge_without_and_with_the_hole_e": [2.58, 2.58], "correction_for_the_hole's_images_already_included_eV": 2.16}}], "agreement_of_the_functionals": {"shifts_whose_sign_they_agree_on": 5, "shifts_whose_sign_they_disagree_on": 0, "other_shifts_within_0.1_eV_of_zero_in_one_or_more": 2, "their_mean_span": "0.07 eV, or 3% of the shifts' mean size"}, "clean_face's_top_atoms'_binding_energies_in_r²SCAN_eV": ["O bonded to 2 Zr, 0.0 Å deep: 534.21", "Zr bonded to 6 O, 1.4 Å deep: 186.75", "O bonded to 3 Zr, 0.4 Å deep: 534.88", "Zr bonded to 7 O, 1.4 Å deep: 186.50", "O bonded to 4 Zr, 2.1 Å deep: 535.05", "O bonded to 3 Zr, 0.9 Å deep: 534.73", "O bonded to 3 Zr, 2.5 Å deep: 534.99"], "structure": {"about": "In Å, with z along the outward normal. The atoms with lines are numbered, and the rest of the species and the slab's nearest atoms follow.", "cell_ang": [[11.97, 0.0, 0.0], [-4.981, 11.115, 0.0], [0.0, 0.0, 22.0]], "atoms": ["F1 0.00 0.00 0.00", "C2 -2.73 -4.14 0.63", "F3 -2.90 -4.17 1.96", "Zr4 -0.44 2.10 -1.64", "O5 -1.68 -4.64 0.26", "Zr6 2.48 0.17 -1.09", "Zr7 -3.91 -3.39 -1.24", "O -1.56 2.88 -0.23", "O 4.07 -0.69 -0.23", "O -2.77 -4.33 -2.61", "O 3.48 -0.53 -2.73", "Zr -0.50 -1.27 -1.56", "O -1.78 0.53 -1.81", "O -5.65 -3.43 -2.41", "O 1.47 2.12 -0.73", "O -2.45 -1.85 -1.10", "O -4.94 -1.60 -0.74", "O 0.74 0.25 -2.44", "O 3.88 1.89 -1.17", "O 1.51 -1.83 -0.93", "O -2.09 3.21 -2.74", "O 0.58 4.07 -2.18", "O -4.95 -5.38 -0.82", "Zr -0.97 -5.34 -1.81", "O -0.11 2.21 -3.99", "O 0.80 -5.39 -0.73", "O -2.29 -6.85 -1.32", "O -0.13 -3.35 -2.14", "Zr 5.12 -1.49 -1.67", "Zr -3.03 3.85 -1.13", "Zr -3.71 -0.03 -1.45"]}, "run_times": ["the ground state of a slab in VASP, in PBEsol and then r²SCAN and then HSE06, with its answer to a field (111 atoms): 2,770 s on 16 vCPUs (Intel Xeon).", "a core hole of a slab in VASP, in PBEsol and then r²SCAN and then HSE06, 7 runs (111 atoms): 1,421 to 2,058 s each on 16 vCPUs (AMD EPYC, Intel Xeon)."]}